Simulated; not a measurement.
{"material": "amorphous Si₈₆Zr₁₄ oxynitride with 55% N", "family": "silicate glasses and oxynitrides", "design": {"base": "Si", "second": "Zr", "second_percent": 14, "third": null, "third_percent": 0, "fourth": null, "fourth_percent": 0, "nitrogen": 55}, "nominal_atomic_percent": {"N": 33.59, "O": 27.48, "Si": 33.48, "Zr": 5.45}, "method": "One cell of this glass, which learned potentials quenched from the melt and DFT then relaxed. One cell's values scatter about the glass's. Springs kept the hot anions from pairing. So fast a quench leaves more disorder than a real glass has, and the composition may really crystallise or unmix. VASP then calculated the cells in r²SCAN+rVV10 at one k-point, without spin. A cell counts as relaxed if no force is over 0.15 eV/Å. A learned potential proposes how the ions follow a strain or a field, and directions in which it slides are pinned. That can leave one cell's modulus a fifth too high. The moduli are Voigt's averages, an upper bound. Neighbours are counted within 1.32 times the cation's usual distance to its three nearest anions, and their means are over the cations. The mean bond length averages each kind of bond's median. The formation energy is from the elements' crystals and molecules, whose runs had their own cutoff and k-meshes, with no correction. The electrons' responses are plain r²SCAN's. The spectrum is of independent electrons on a finer mesh, with the empty bands raised by HSE06's shift. Tauc's line is fitted where α is 30,000 to 200,000 per cm, and no gap is given where it ends well below the cells' lowest transitions. The index is at 633 nm, from ε∞ in a finite field, with that spectrum's dispersion.", "check_against_measurements": {"summary": "Against measurements on dense films and bulk glasses of oxides and oxynitrides, this method's mean error, and its root-mean-square error in a change, were: density 1% low and 5% (45 cases); Young's modulus 18% low and 21% (29 cases); index 1% high and 3% (34 cases); dielectric constant κ 3% low and 37% (76 cases); Tauc gap 13% low and 23% (31 cases, and 1 with no value). Over amorphous materials of all sorts, they were 1% high and 2% for 50 bond lengths, and 1% high and 13% for 53 coordination numbers. No formation energy or thermal conductivity was compared.", "properties": {"density": {"bar": "met", "least_change_taken_as_resolved": "12%"}, "Young's modulus": {"bar": "missed, with an error in a change of 21% (23% among films), against a bar of 11% and 64% for predicting no change", "least_change_taken_as_resolved": "26%"}, "refractive index": {"bar": "missed, with an error in a change of 4.1% among films, against a bar of 3.5% and 19% for predicting no change", "least_change_taken_as_resolved": "7%"}, "dielectric constant κ": {"bar": "missed, with an error in a change of 37% (45% among films), against a bar of 15% and 90% for predicting no change", "least_change_taken_as_resolved": "57%"}, "Tauc gap": {"bar": "missed, with an error in a change of 23%, against a bar of 9% and 39% for predicting no change", "least_change_taken_as_resolved": "26%"}, "mean bond length": {"bar": "missed, with an error in a change of 2.7% among films, against a bar of 2% and 22% for predicting no change", "least_change_taken_as_resolved": "4%"}, "mean coordination number": {"bar": "missed, with an error in a change of 13% (15% among films), against a bar of 10% and 69% for predicting no change", "least_change_taken_as_resolved": "17%"}}}, "atoms_in_the_cell": {"N": 34, "O": 27, "Si": 33, "Zr": 6}, "density_g_per_cm3": 3.218, "youngs_modulus_gpa": 164.616, "mean_coordination": 4.205, "mean_bond_length_angstrom": 1.787, "formation_energy_ev_per_atom": -1.946, "static_dielectric_constant": 7.891, "refractive_index": 1.931, "tauc_gap_ev": 3.596, "bulk_modulus_gpa": 125.002, "shear_modulus_gpa": 64.277, "electronic_dielectric_constant": 3.602, "hse06_gap_between_levels_at_gamma_ev": 3.007, "failures": [], "structure_from_the_learned_potential": {"cubic_cell_side_angstrom": 10.732, "positions_angstrom": {"N": [[2.625, 9.505, 2.384], [4.871, 6.718, 9.944], [7.048, 0.27, 7.439], [5.292, 8.885, 8.49], [6.191, 9.316, 5.374], [6.715, 4.81, 9.983], [0.525, 8.649, 7.986], [3.991, 8.936, 0.441], [4.135, 0.546, 4.476], [0.298, 5.808, 3.05], [8.353, 5.841, 1.444], [6.256, 6.235, 6.496], [9.282, 9.209, 9.308], [5.612, 5.534, 1.865], [8.299, 2.655, 8.749], [2.503, 9.807, 6.154], [0.305, 3.179, 4.677], [4.811, 3.057, 3.093], [6.688, 1.233, 4.171], [10.718, 2.598, 10.032], [4.725, 0.734, 1.724], [8.5, 2.291, 5.959], [2.928, 5.148, 2.891], [9.54, 5.038, 5.306], [10.601, 8.852, 2.958], [1.865, 5.267, 5.423], [2.459, 2.013, 6.005], [0.88, 8.998, 0.23], [10.39, 0.514, 1.04], [10.645, 3.55, 7.397], [3.962, 4.219, 0.497], [1.212, 4.367, 0.838], [9.552, 4.739, 9.978], [7.498, 6.767, 3.816]], "O": [[4.392, 0.564, 7.393], [0.775, 0.488, 4.452], [9.177, 1.338, 3.293], [0.913, 0.262, 9.293], [9.466, 6.588, 7.661], [2.844, 7.391, 7.392], [6.152, 2.573, 0.05], [2.359, 2.052, 3.154], [8.635, 10.448, 5.271], [9.023, 8.687, 1.126], [6.082, 2.711, 8.006], [6.663, 8.86, 0.133], [2.41, 3.79, 9.025], [4.136, 4.822, 7.175], [8.408, 8.527, 6.792], [2.246, 1.917, 0.25], [4.673, 5.476, 4.686], [7.29, 3.964, 3.353], [0.869, 7.949, 5.497], [7.584, 0.859, 1.189], [5.976, 3.472, 5.554], [8.068, 7.048, 9.838], [5.683, 0.339, 9.87], [9.357, 3.056, 1.474], [3.469, 7.501, 4.315], [2.103, 6.932, 1.166], [5.39, 9.337, 3.029]], "Si": [[9.831, 3.412, 5.914], [4.291, 4.427, 2.193], [9.068, 1.461, 1.684], [10.489, 9.562, 1.445], [8.349, 1.165, 4.634], [5.537, 10.577, 8.3], [9.622, 8.162, 7.948], [7.178, 5.441, 2.595], [2.357, 8.516, 0.984], [3.916, 1.601, 3.071], [1.744, 8.448, 6.794], [6.039, 1.063, 0.568], [6.796, 3.209, 9.426], [5.656, 10.549, 4.274], [7.54, 9.836, 6.297], [0.779, 1.262, 10.569], [5.271, 5.334, 0.101], [4.203, 9.831, 1.879], [1.594, 5.597, 1.94], [0.306, 9.503, 9.43], [2.469, 3.55, 10.624], [10.383, 3.811, 0.435], [7.497, 1.956, 7.4], [8.205, 8.529, 10.446], [3.34, 0.521, 6.131], [5.317, 4.844, 6.08], [5.233, 8.388, 10.155], [0.4, 4.938, 4.531], [6.214, 2.928, 4.02], [1.46, 1.931, 4.557], [9.824, 3.399, 8.858], [8.188, 5.572, 10.489], [3.057, 5.901, 4.411]], "Zr": [[9.438, 7.16, 2.767], [2.074, 3.785, 7.056], [5.587, 7.561, 4.362], [4.654, 6.935, 7.913], [8.285, 6.427, 6.049], [1.537, 9.401, 4.196]]}}, "structure_relaxed_by_dft": {"cubic_cell_side_angstrom": 10.713, "positions_angstrom": {"N": [[2.613, 9.474, 2.373], [4.859, 6.712, 9.932], [7.033, 0.264, 7.427], [5.292, 8.863, 8.466], [6.188, 9.293, 5.353], [6.714, 4.812, 9.969], [0.504, 8.625, 7.976], [3.969, 8.939, 0.416], [4.117, 0.532, 4.468], [0.32, 5.82, 3.041], [8.357, 5.842, 1.449], [6.241, 6.217, 6.49], [9.25, 9.211, 9.3], [5.618, 5.529, 1.869], [8.289, 2.671, 8.72], [2.48, 9.781, 6.159], [0.287, 3.174, 4.645], [4.805, 3.05, 3.095], [6.675, 1.223, 4.159], [10.712, 2.602, 10.006], [4.721, 0.735, 1.725], [8.48, 2.282, 5.945], [2.934, 5.153, 2.889], [9.53, 5.041, 5.281], [10.592, 8.843, 2.958], [1.867, 5.237, 5.415], [2.442, 2.006, 5.986], [0.864, 8.978, 0.228], [10.375, 0.524, 1.023], [10.633, 3.547, 7.369], [3.963, 4.219, 0.503], [1.221, 4.352, 0.843], [9.547, 4.747, 9.957], [7.482, 6.738, 3.822]], "O": [[4.371, 0.566, 7.386], [0.772, 0.478, 4.428], [9.162, 1.324, 3.277], [0.932, 0.261, 9.269], [9.425, 6.561, 7.669], [2.813, 7.357, 7.393], [6.155, 2.574, 0.065], [2.354, 2.063, 3.145], [8.632, 10.417, 5.255], [9.004, 8.685, 1.144], [6.061, 2.695, 8.01], [6.632, 8.857, 0.156], [2.421, 3.781, 9.007], [4.126, 4.805, 7.16], [8.389, 8.502, 6.785], [2.262, 1.909, 0.247], [4.666, 5.456, 4.679], [7.291, 3.951, 3.353], [0.849, 7.912, 5.485], [7.581, 0.845, 1.172], [5.977, 3.459, 5.551], [8.038, 7.061, 9.835], [5.662, 0.344, 9.848], [9.331, 3.06, 1.463], [3.461, 7.495, 4.324], [2.107, 6.915, 1.131], [5.376, 9.314, 3.012]], "Si": [[9.807, 3.41, 5.889], [4.295, 4.425, 2.201], [9.054, 1.462, 1.672], [10.475, 9.557, 1.448], [8.338, 1.157, 4.621], [5.522, 10.556, 8.281], [9.583, 8.138, 7.956], [7.185, 5.43, 2.603], [2.347, 8.502, 0.965], [3.906, 1.6, 3.07], [1.719, 8.418, 6.787], [6.027, 1.059, 0.569], [6.791, 3.211, 9.42], [5.646, 10.524, 4.264], [7.528, 9.813, 6.28], [0.792, 1.265, 10.542], [5.267, 5.335, 0.109], [4.185, 9.816, 1.865], [1.609, 5.592, 1.931], [0.297, 9.491, 9.409], [2.479, 3.545, 10.608], [10.369, 3.815, 0.435], [7.481, 1.949, 7.39], [8.177, 8.54, 10.447], [3.317, 0.513, 6.125], [5.311, 4.828, 6.072], [5.218, 8.382, 10.129], [0.406, 4.931, 4.512], [6.211, 2.914, 4.013], [1.443, 1.929, 4.539], [9.82, 3.408, 8.835], [8.184, 5.579, 10.474], [3.05, 5.891, 4.415]], "Zr": [[9.425, 7.154, 2.776], [2.066, 3.77, 7.041], [5.575, 7.545, 4.342], [4.633, 6.913, 7.899], [8.267, 6.405, 6.043], [1.55, 9.375, 4.198]]}}, "run_times": ["melt and quench on the learned potential PET-MAD-S 1.6 (with VASP's single points, to correct its pressure), 6 runs (95 to 103 atoms): 3,939 to 8,900 s each on 4 vCPUs (AMD EPYC).", "r²SCAN+rVV10 relaxation in VASP, 6 runs (95 to 103 atoms): 212 to 352 s each on 16 vCPUs (AMD EPYC, Intel Xeon).", "r²SCAN response to a field in VASP, 4 runs (95 to 103 atoms): 638 to 1,887 s each on 16 vCPUs (AMD EPYC, Intel Xeon).", "r²SCAN+rVV10 force constants in VASP, 4 runs (95 to 103 atoms): 475 to 745 s each on 16 vCPUs (AMD EPYC).", "r²SCAN+rVV10 elastic constants in VASP, 6 runs (95 to 103 atoms): 523 to 761 s each on 16 vCPUs (AMD EPYC, Intel Xeon).", "HSE06 levels in VASP, 4 runs (95 to 103 atoms): 123 to 251 s each on 16 vCPUs (AMD EPYC).", "r²SCAN optical spectrum in VASP, 4 runs (95 to 103 atoms): 387 to 745 s each on 16 vCPUs (AMD EPYC, Intel Xeon)."]}